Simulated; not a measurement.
{"material": "amorphous SiO₂/largely crystalline HfO₂ with an oxide layer of 75% Ti and 25% In", "family": "dipole layers between amorphous silica and largely crystalline hafnia", "design": {"dopant": "In", "codopant": "Ti", "share": 75}, "added_cations_1e14_per_cm2": {"In": 1.81, "Ti": 5.44}, "method": "Learned potentials made this structure. NEP89 quenched the two films, and PET-MAD relaxed them, and then, with every mass set to 25 u, melted the middle of the stack at 5000 K, held it at 3200 K for 4.5 ps, cooled it to 1400 K in 9 ps and then to 100 K, and relaxed it. r²SCAN at 500 eV (PAW, Γ point, dipole correction) then relaxed it for up to 12 steps, towards 0.12 eV/Å. Atoms tagged 0 stayed where the potentials put them, and those tagged 2 moved as one body. The undoped stacks' and crystalline oxides' values were calculated beforehand in the DFT code, with the same PAW files. A threshold shift is the vacuum step of a blank, which is the same stack with a layer of HfO₂, less this stack's.", "check_against_measurements": "This method missed its check: for six elements, differences between mean shifts were 0.32 V off, where 0.25 was allowed and predicting no change gives 0.44. That supports a large change's direction, and not its size. The other quantities are unchecked. No measured shift was compared for In. Measured with Ti alone, in other stacks: about +0.25 V for 1 nm of its oxide (Maeng et al., Applied Physics Letters 96, 082905, 2010).", "limits": "There is no silicon channel, gate metal or fixed charge, and the layer was put at the interface by hand. The potentials have no explicit long-range electrostatics. PET-MAD's energies favour large dipoles more than r²SCAN's do, so it probably exaggerates differences between layers. The slab's free faces can set its gap. The melt's height is fixed by an assumed volume for each oxide, which the added thickness mostly repeats.", "note": "This is one small glass. Its step scatters from glass to glass by 0.6 to 1.2 V, depending on the layer, so only the mean of many is a prediction. A state's shares are as the DFT code divides it among the atoms, and another division would give other shares.", "zero_of_the_shifts": "The blank only adds HfO₂ to HfO₂, which should shift nothing, yet its vacuum step lies 0.26 ± 0.05 V from that of the stack with no layer, for an unknown cause. So the zero of these shifts is unsure by about that much, and those from the blank were mostly more negative than the measured ones. This layer's mean shift is negative from the blank and positive from the stack with no layer, so the calculation doesn't show which way it moves a threshold.", "threshold_shift_of_all_cells_V": {"mean": -0.133, "standard_error": 0.06, "cells": 127, "mean_from_the_stack_with_no_layer": 0.128}, "r2SCAN": {"vacuum_step_hafnia_less_silica_eV": -1.304, "slab_gap_eV": 3.018, "highest_filled_state_shares": {"O": 0.95, "Si": 0.01, "Hf": 0.03, "Ti": 0.0, "In": 0.0}, "lowest_empty_state_shares": {"O": 0.22, "Si": 0.0, "Hf": 0.04, "Ti": 0.71, "In": 0.03}, "threshold_shift_V": 0.388, "largest_force_left_eV_per_angstrom": 0.088, "dopants": {"In": {"effective_coordination_number": 4.91, "oxygen_bond_angstrom": 2.173, "share_of_its_oxygens_on_Si": 0.38, "share_of_its_oxygens_on_Hf": 0.62}, "Ti": {"effective_coordination_number": 4.03, "oxygen_bond_angstrom": 1.845, "share_of_its_oxygens_on_Si": 0.33, "share_of_its_oxygens_on_Hf": 0.58}}, "Si_O_Si_bridges": 40, "oxygens_on_one_Si": 16, "O_O_bonds": 0}, "structure_from_the_learned_potentials": {"cell_angstrom": [10.5, 10.5, 29.0], "elements": "O O O O O O O O O O Si O O Si O Si O Si Si Si O O Si O Si Si O O O O O O O O O Si Si Si Si O O O O Si Si Si Si O O O O O O Si O Si Si Si O Si Si O O O Si O O O O O O O O O Hf O O Hf O O O O Hf Hf O Hf Hf O O O O O O O Hf Hf Hf O O O Hf O O O O Hf O O O O O Hf Hf O O O O Hf O O O Hf Hf O O Hf Hf O O O Hf O Hf O O Hf Hf O Hf O Hf O O O O O Ti O O O O Ti Ti O Ti O O O O Ti O O O In O In Ti", "tags": "11111101011001100110110011000111111010000000110010101101010001010100000021221212222211112112111112211221111222121222221121212211222221111121221111111111111111111111111", "positions_angstrom": [[1.472, 4.884, 11.641], [6.373, 6.622, 13.155], [9.797, 9.733, 11.018], [7.73, 4.652, 14.386], [0.217, 2.625, 11.208], [1.797, 8.344, 11.06], [4.453, 9.65, 6.81], [5.42, 5.274, 15.222], [8.537, 1.467, 6.362], [8.741, 7.263, 10.455], [2.916, 5.551, 12.03], [7.376, 3.233, 5.049], [0.946, 4.693, 7.051], [3.155, 2.662, 12.789], [4.353, 1.095, 17.935], [6.876, 3.673, 8.972], [5.668, 2.308, 6.574], [4.721, 10.056, 17.327], [1.505, 2.184, 10.361], [7.638, 4.477, 6.09], [7.392, 4.853, 9.935], [6.995, 2.127, 9.44], [7.037, 1.801, 5.834], [3.736, 7.984, 8.87], [6.767, 5.938, 14.588], [10.355, 10.251, 9.566], [4.227, 7.091, 6.463], [0.634, 2.072, 6.642], [2.06, 8.692, 6.944], [1.978, 6.338, 15.658], [3.594, 4.253, 12.83], [3.808, 5.961, 10.668], [5.858, 0.233, 10.702], [1.241, 0.533, 10.118], [9.495, 4.934, 11.197], [10.15, 5.696, 7.074], [9.17, 8.276, 11.653], [1.544, 3.213, 7.38], [5.978, 0.838, 9.221], [6.539, 0.26, 5.457], [0.088, 8.867, 8.776], [5.784, 6.479, 8.439], [7.687, 3.846, 7.588], [4.573, 2.698, 7.7], [6.287, 7.999, 12.312], [4.739, 6.971, 9.715], [0.469, 8.68, 7.194], [9.09, 5.178, 5.949], [5.697, 7.7, 10.814], [5.279, 3.87, 8.614], [1.911, 2.016, 13.584], [10.352, 9.984, 6.418], [2.877, 2.396, 11.172], [1.851, 8.828, 17.413], [9.738, 0.863, 8.549], [0.099, 4.078, 11.953], [5.798, 6.813, 6.832], [8.787, 5.713, 10.009], [4.536, 1.378, 8.656], [9.944, 0.983, 6.948], [3.575, 8.362, 7.28], [5.409, 9.149, 13.067], [6.461, 5.6, 6.003], [3.37, 10.396, 11.799], [6.073, 9.755, 6.674], [5.174, 9.491, 18.82], [9.519, 5.755, 8.568], [6.605, 8.215, 6.522], [3.15, 3.108, 7.039], [6.627, 10.364, 8.089], [1.504, 2.949, 8.968], [10.481, 7.232, 6.677], [4.77, 1.348, 22.134], [10.127, 3.774, 13.456], [1.268, 8.069, 23.523], [1.265, 9.322, 21.94], [1.177, 1.44, 17.511], [6.516, 5.484, 22.423], [6.791, 0.188, 20.37], [1.27, 6.597, 22.136], [6.516, 4.109, 23.893], [8.264, 9.324, 21.94], [10.017, 5.486, 22.423], [4.769, 2.817, 23.525], [10.152, 7.032, 15.359], [1.338, 4.229, 19.695], [8.384, 9.483, 19.584], [10.228, 5.519, 20.265], [8.267, 6.6, 22.133], [3.43, 9.111, 17.01], [2.524, 2.642, 19.416], [1.271, 4.071, 21.943], [3.218, 8.132, 20.21], [7.159, 7.864, 19.611], [1.171, 7.691, 14.142], [1.388, 7.602, 20.064], [1.166, 1.019, 19.455], [3.019, 1.669, 23.951], [3.017, 4.11, 23.902], [2.575, 5.674, 20.287], [7.946, 0.494, 16.285], [10.013, 1.671, 23.95], [3.019, 6.921, 23.951], [4.704, 6.653, 18.045], [9.749, 8.001, 19.961], [1.22, 0.734, 15.126], [6.115, 2.534, 19.991], [6.517, 9.361, 23.899], [8.268, 1.352, 22.125], [4.768, 6.599, 22.132], [3.005, 0.393, 20.372], [10.015, 0.235, 22.424], [4.891, 0.808, 19.871], [6.516, 6.918, 23.95], [10.017, 6.92, 23.949], [4.774, 9.324, 21.938], [4.765, 4.072, 21.942], [3.017, 0.235, 22.423], [1.65, 4.55, 17.696], [10.326, 2.759, 19.751], [1.266, 1.347, 22.14], [5.031, 7.526, 19.69], [4.769, 8.068, 23.523], [9.822, 0.354, 20.289], [3.018, 9.362, 23.892], [8.267, 2.819, 23.519], [8.366, 2.304, 19.823], [8.587, 9.484, 15.116], [8.268, 4.077, 21.937], [6.522, 1.668, 23.948], [8.267, 8.069, 23.524], [10.016, 4.112, 23.895], [6.52, 0.232, 22.423], [6.261, 5.689, 20.259], [8.505, 9.253, 17.583], [2.935, 2.524, 17.278], [8.515, 6.3, 19.45], [4.68, 3.881, 18.004], [1.267, 2.82, 23.528], [7.835, 4.15, 18.936], [3.018, 5.482, 22.428], [10.012, 9.362, 23.896], [3.524, 3.623, 15.7], [4.627, 1.944, 13.23], [9.755, 1.564, 15.363], [1.383, 9.7, 13.648], [9.091, 3.397, 14.913], [2.979, 1.1, 15.818], [7.229, 2.247, 15.383], [5.981, 10.28, 16.367], [9.306, 6.498, 17.667], [4.967, 0.217, 12.29], [1.632, 9.791, 11.75], [9.992, 4.34, 16.115], [0.444, 5.819, 16.709], [7.748, 8.699, 12.265], [10.208, 7.71, 12.73], [7.288, 7.061, 15.627], [1.069, 9.235, 16.049], [5.943, 4.157, 19.227], [2.612, 6.745, 13.074], [1.485, 7.299, 17.977], [1.341, 9.556, 18.788], [5.427, 3.162, 14.952], [8.177, 1.214, 18.232], [3.754, 5.568, 16.579], [8.733, 8.015, 16.129]]}, "structure_after_r2SCAN": {"cell_angstrom": [10.5, 10.5, 29.0], "elements": "O O O O O O O O O O Si O O Si O Si O Si Si Si O O Si O Si Si O O O O O O O O O Si Si Si Si O O O O Si Si Si Si O O O O O O Si O Si Si Si O Si Si O O O Si O O O O O O O O O Hf O O Hf O O O O Hf Hf O Hf Hf O O O O O O O Hf Hf Hf O O O Hf O O O O Hf O O O O O Hf Hf O O O O Hf O O O Hf Hf O O Hf Hf O O O Hf O Hf O O Hf Hf O Hf O Hf O O O O O Ti O O O O Ti Ti O Ti O O O O Ti O O O In O In Ti", "tags": "11111101011001100110110011000111111010000000110010101101010001010100000021221212222211112112111112211221111222121222221121212211222221111121221111111111111111111111111", "positions_angstrom": [[1.539, 4.865, 11.571], [6.624, 6.57, 12.968], [9.836, 9.741, 10.994], [7.667, 4.428, 14.288], [0.277, 2.588, 11.197], [1.827, 8.293, 10.915], [4.453, 9.65, 6.81], [5.441, 5.337, 14.95], [8.537, 1.467, 6.362], [8.72, 7.259, 10.431], [3.013, 5.502, 11.906], [7.376, 3.233, 5.049], [0.946, 4.693, 7.051], [3.311, 2.632, 12.709], [4.776, 0.773, 17.573], [6.876, 3.673, 8.972], [5.668, 2.308, 6.574], [5.126, 9.721, 17.0], [1.558, 2.153, 10.337], [7.638, 4.477, 6.09], [7.4, 4.844, 9.942], [6.992, 2.128, 9.435], [7.037, 1.801, 5.834], [3.736, 7.984, 8.87], [6.871, 5.86, 14.41], [10.365, 10.256, 9.549], [4.227, 7.091, 6.463], [0.634, 2.072, 6.642], [2.06, 8.692, 6.944], [2.129, 6.125, 15.348], [3.709, 4.223, 12.682], [3.871, 5.89, 10.544], [5.946, 0.185, 10.685], [1.283, 0.516, 10.042], [9.548, 4.915, 11.148], [10.15, 5.696, 7.074], [9.205, 8.283, 11.602], [1.544, 3.213, 7.38], [5.978, 0.838, 9.221], [6.539, 0.26, 5.457], [0.088, 8.867, 8.776], [5.784, 6.479, 8.439], [7.687, 3.846, 7.588], [4.573, 2.698, 7.7], [6.369, 7.992, 12.24], [4.761, 6.975, 9.681], [0.469, 8.68, 7.194], [9.09, 5.178, 5.949], [5.7, 7.718, 10.779], [5.279, 3.87, 8.614], [2.066, 1.986, 13.515], [10.352, 9.984, 6.418], [2.946, 2.342, 11.107], [2.239, 8.566, 17.115], [9.738, 0.863, 8.549], [0.167, 4.069, 11.884], [5.798, 6.813, 6.832], [8.79, 5.709, 10.003], [4.536, 1.378, 8.656], [9.944, 0.983, 6.948], [3.575, 8.362, 7.28], [5.468, 9.067, 13.071], [6.461, 5.6, 6.003], [3.502, 10.344, 11.691], [6.073, 9.755, 6.674], [5.569, 9.194, 18.508], [9.519, 5.755, 8.568], [6.605, 8.215, 6.522], [3.15, 3.108, 7.039], [6.627, 10.364, 8.089], [1.504, 2.949, 8.968], [10.481, 7.232, 6.677], [5.216, 1.108, 21.777], [10.214, 3.781, 13.395], [1.713, 7.829, 23.167], [1.711, 9.083, 21.584], [1.558, 1.216, 17.13], [6.962, 5.244, 22.066], [7.243, -0.002, 20.007], [1.716, 6.357, 21.779], [6.962, 3.869, 23.537], [8.709, 9.085, 21.584], [10.463, 5.246, 22.067], [5.215, 2.577, 23.168], [10.334, 6.775, 15.102], [1.762, 3.992, 19.34], [8.812, 9.225, 19.304], [10.68, 5.304, 19.922], [8.712, 6.36, 21.777], [3.82, 8.787, 16.689], [2.96, 2.418, 18.987], [1.716, 3.831, 21.587], [3.626, 7.884, 19.911], [7.557, 7.634, 19.344], [1.302, 7.605, 13.94], [1.792, 7.366, 19.763], [1.593, 0.798, 19.097], [3.465, 1.43, 23.594], [3.462, 3.87, 23.545], [3.038, 5.39, 19.957], [8.288, 0.288, 15.986], [10.458, 1.431, 23.594], [3.465, 6.681, 23.595], [5.048, 6.22, 17.858], [10.167, 7.768, 19.681], [1.491, 0.588, 14.946], [6.516, 2.343, 19.592], [6.962, 9.121, 23.542], [8.713, 1.112, 21.768], [5.213, 6.359, 21.775], [3.446, 0.194, 20.02], [10.46, -0.005, 22.068], [5.329, 0.575, 19.5], [6.962, 6.678, 23.594], [10.463, 6.68, 23.593], [5.219, 9.084, 21.582], [5.21, 3.832, 21.586], [3.462, -0.005, 22.067], [1.984, 4.388, 17.36], [10.765, 2.523, 19.424], [1.712, 1.107, 21.784], [5.425, 7.233, 19.416], [5.214, 7.829, 23.166], [10.251, 0.131, 19.934], [3.463, 9.122, 23.536], [8.713, 2.579, 23.163], [8.788, 2.071, 19.484], [8.982, 9.264, 14.85], [8.713, 3.837, 21.581], [6.968, 1.428, 23.591], [8.712, 7.829, 23.168], [10.461, 3.872, 23.538], [6.965, -0.008, 22.066], [6.732, 5.422, 19.917], [8.862, 9.086, 17.313], [3.419, 2.214, 16.884], [8.885, 6.049, 19.217], [5.263, 3.483, 17.445], [1.713, 2.58, 23.171], [8.295, 3.937, 18.587], [3.464, 5.242, 22.071], [10.458, 9.122, 23.539], [3.784, 3.433, 15.375], [4.799, 1.927, 13.07], [9.985, 1.407, 15.136], [1.466, 9.624, 13.454], [9.234, 3.181, 14.799], [3.356, 0.791, 15.468], [7.493, 2.033, 15.161], [6.376, 9.938, 16.04], [9.621, 6.348, 17.429], [5.072, 0.151, 12.273], [1.766, 9.755, 11.6], [10.101, 4.111, 16.029], [0.656, 5.593, 16.441], [7.789, 8.778, 12.186], [10.258, 7.647, 12.611], [7.497, 6.899, 15.472], [1.404, 8.975, 15.79], [6.405, 3.934, 18.751], [2.784, 6.752, 12.888], [1.878, 7.049, 17.69], [1.764, 9.334, 18.475], [5.793, 3.188, 14.751], [8.58, 1.083, 17.865], [3.864, 5.397, 16.339], [8.992, 7.812, 15.897]]}, "run_times": ["melt and quench of 2 cells with the learned potential PET-MAD, 64 runs (167 atoms): 2,274 to 6,223 s each on 4 vCPUs (AMD EPYC, Intel Xeon).", "r²SCAN relaxation, 128 runs (167 atoms): 106 to 886 s each on 16 vCPUs (AMD EPYC, Intel Xeon).", "HSE06 single point, 4 runs (167 atoms): 436 to 831 s each on 16 vCPUs (AMD EPYC, Intel Xeon)."]}